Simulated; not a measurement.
{"formula": "BiRuO4", "space_group": "Cmcm", "property": "relaxed structure and formation energy", "method": {"name": "r²SCAN", "program": "dft", "known_error": "On oxides and halides in our tests, it missed measured formation enthalpies by 0.07 eV per atom and volumes by 1% on average. Its competing phases and elements may have used one too. Put on one zero, their energies agreed within 0.13 meV per atom in nine of ten, but about one magnetic run in fifty ended in another state."}, "notes": ["A learned potential took the relaxation's first steps, and DFT finished it. No distortion of lower symmetry was looked for, except any that an order of spins or orbitals brings, so the crystal may be unstable against one.", "The values with spin–orbit coupling rest on a further run, with no atom moved and the spins started along c. All the others leave it out. In our tests on four compounds of Pb, formation energies lay 0.12 eV per atom below measured enthalpies on average without the coupling, and 0.03 below with it.", "The hull is built from a list of measured and predicted phases of these elements, in the same method. Most of those were relaxed by a learned potential and then loosely by DFT, which in a few left the potential's cell as it was.", "In our tests the cohesive energies of 22 transition metals missed by 0.4 eV per atom on average, and a compound carries its elements' errors in proportion.", "Without spin–orbit coupling, which lowers free atoms of Tl, Pb, Bi and Po, the cohesive energy is too high.", "A label such as O1 counts that element's sites, in the structure's order.", "The formation energy is relative to rhombohedral Bi, hcp Ru and O₂ molecules.", "Its gap is called direct or indirect in the zone of the magnetic cell, which is twice as large as the crystal's primitive cell and folds its bands.", "The magnetic orders were compared without spin–orbit coupling, which is strong on Ru, and can change which is lowest.", "r²SCAN can choose the wrong magnetic order, or give one to a crystal that really has none."], "caution": "Some of these results are doubtful; see the notes after them.", "structure": {"cell": {"a": 3.853, "b": 14.692, "c": 5.498}, "sites": [["Bi", "4c", 0, 0.3149, 0.25], ["Ru", "4c", 0, 0.0854, 0.25], ["O", "4a", 0, 0, 0], ["O", "4c", 0, 0.5949, 0.25], ["O", "8f", 0, 0.188, 0.0145]], "relaxed_in": "r²SCAN", "before_relaxation": {"source": "a calculated one from the Open Quantum Materials Database", "space_group": "Cmcm", "cell": {"a": 3.853, "b": 14.83, "c": 5.509}, "sites": [["Bi", "4c", 0, 0.3154, 0.25], ["Ru", "4c", 0, 0.0854, 0.25], ["O", "4a", 0, 0, 0], ["O", "4c", 0, 0.5951, 0.25], ["O", "8f", 0, 0.1882, 0.0127]]}}, "values": {"formation_energy_eV_per_atom": -1.177, "energy_above_hull_meV_per_atom": 16, "cohesive_energy_eV_per_atom": 4.5, "band_gap_eV": 0.8, "gap_is_direct": false, "least_direct_gap_eV": 0.83, "density_g_per_cm3": 7.98, "volume_Å3_per_atom": 12.97, "magnetic_order": "antiferromagnetic", "kind_of_order_is_decided_in_this_method": true, "net_moment_μB_per_formula_unit": 0.0, "formation_energy_with_spin_orbit_eV_per_atom": -1.098, "band_gap_with_spin_orbit_eV": 0.74, "dimensions_of_bonding": 3, "is_polar": false, "nearest_neighbours_Å": {"Ru–O": 1.86, "Bi–O": 2.27}, "neighbours": {"Bi": "6 O (2 at 2.27 and 4 at 2.41 Å)", "Ru": "6 O (2 at 1.86, 2 at 1.93 and 2 at 1.99 Å) [RuO₆ octahedron, angles 81 to 95°]", "O1": "2 Ru at 1.86 Å (180° apart)", "O2": "2 Ru at 1.93 Å (172° apart)", "O3": "1 Ru at 1.99 Å and 3 Bi (1 at 2.27 and 2 at 2.41 Å)"}, "shortest_distances_of_other_pairs_Å": {"Bi–Ru": 3.37, "Ru–Ru": 3.72, "Bi–Bi": 3.85}, "lowest_mixture_of_other_formulas": [{"formula": "Bi2RuO6", "space_group": "C2/m", "share_of_atoms": 0.75, "formation_energy_eV_per_atom": -1.168, "structure_is_by_analogy": true}, {"formula": "RuO2", "space_group": "P4_2/mnm", "share_of_atoms": 0.25, "formation_energy_eV_per_atom": -1.193, "structure_is_from": "the Materials Project"}], "energy_above_that_mixture_meV_per_atom": -2}, "notes_on_the_results": {"notes": ["Through its 6 O, Bi shares edges with 6 Bi and 1 Ru, and corners with 4 Ru. Through its 6 O, Ru shares an edge with 1 Bi, and corners with 4 Bi and 4 Ru (Ru–O–Ru 172 to 180°).", "The crystal lies 16 meV per atom above another structure of this formula, one from Alexandria in space group P2_1/c. That structure has a formation energy of −1.193 eV per atom and 12.6 Å³ per atom, and is listed with 24 atoms in its primitive cell. On its own mesh of k-points, that structure's gap is 0.5 eV in r²SCAN (a full calculation may find another magnetic order, and a gap that differs by about 1 eV).", "Spin–orbit coupling changes the gap by at most a third, and on average narrows the direct gaps by under a third of the least one, so the bands are taken not to be inverted by it.", "Without a U, the gap in r²SCAN of a compound with moments on an open d shell can be several times too narrow."]}, "run_times": {"relaxation_and_ground_state": ["The learned potential PET-MAD, first guess at the structure, which DFT may not use (12 atoms): 18 s on 4 vCPUs (AMD EPYC).", "r²SCAN single point, 9 runs (12 atoms): from 8 s (60 k-points, spin-polarised) to 25 s (240 k-points, spin-polarised, light settings) on 4 vCPUs (AMD EPYC), summing to 2.0 min.", "r²SCAN single point, 9 runs (spin-polarised): from 8 s (24 atoms, 100 k-points, light settings) to 17 s (24 atoms, 120 k-points, light settings) on 16 vCPUs (AMD EPYC), summing to 1.7 min.", "r²SCAN relaxation, 4 runs (spin-polarised): from 13 s (12 atoms, 288 k-points, 7 steps) to 25 s (24 atoms, 63 k-points, 8 steps) on 16 vCPUs (AMD EPYC), summing to 64 s.", "r²SCAN single point with band energies, 4 runs (24 atoms, spin-polarised): from 14 s (40 k-points, bands at 14 k-points) to 37 s (120 k-points, bands at 145 k-points) on 16 vCPUs (AMD EPYC), summing to 98 s.", "r²SCAN+SOC single point with band energies, 2 runs (24 atoms, 40 k-points): 90 s (bands at 14 k-points) and 22 min (with a search for the band edges over many further k-points) on 16 vCPUs (AMD EPYC).", "Together these used 7.7 vCPU-hours."]}}